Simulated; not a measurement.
{"formula": "ScPt2ZnGa2", "space_group": "P-3m1", "property": "optical response and colour of a metal", "method": {"name": "r²SCAN", "program": "dft", "known_error": "In our tests on 21 metals, its reflectance near 633 nm missed the measured one by 4 percentage points in the median, but by 19 to 28 in copper, TiN and AuAl₂, and in an earlier test by 38 in VN."}, "notes": ["The spectrum is that of independent particles, without local fields or spin–orbit coupling. The free electrons' damping isn't calculated, but taken as 0.1 eV. The transitions between bands are smeared by 0.1 eV, and their lifetimes, which would smooth peaks and dips, are left out.", "A reflectance is a flat surface's at normal incidence, and the colour is that of its mirror reflection in daylight. They and ε are means over polarisations. The film is free-standing and has that mean ε, and the sunlight is AM1.5G. The sphere is far smaller than the wavelength, and a value for a range is a mean over photon energy.", "The lowest plasmon is taken as the first energy at which ε₁ rises through zero with an ε₂ under 2, or under 5 if that zero is sharp. The strongest peak of energy loss can lie far higher. Over 8 eV ε₁ often grazes zero, so the plasmon can be many eV wide, and another zero could have counted. Its energy hasn't been tested against measurement."], "values": {"unscreened_plasma_energy_of_free_electrons_eV": 6.21, "least_unscreened_plasma_energy_over_polarisations_eV": 5.75, "polarisation_of_plasmon_and_onset": "across c", "lowest_plasmon_eV": 14.9, "interband_onset_eV": null, "reflectance_percent": {"450 nm": 46, "550 nm": 51, "633 nm": 54, "650 nm": 57}, "permittivity_at_633_nm": {"ε1": -3.9, "ε2": 13}, "interband_ε2": {"0.5 eV": 75, "0.75 eV": 42, "1 eV": 24, "1.25 eV": 15, "1.5 eV": 14, "2 eV": 13, "3 eV": 11, "5 eV": 8.3}, "plasmonic_quality_−ε1/ε2_at_633_nm": 0.3, "colour_CIELAB": {"L*": 76, "a*": 2, "b*": 5, "C*": 6}, "sunlight_absorbed_by_an_opaque_piece_percent": 35, "daylight_through_a_10_nm_film_percent": 32, "width_of_hyperbolic_range_eV": 0.0, "absorption_of_a_small_sphere_in_water_um2_per_um3": {"400 to 700 nm": 20, "700 to 1350 nm": 5.1}, "mean_interband_ε2_from_800_to_2500_nm": 31}, "structure": {"cell": {"a": 4.332, "c": 5.937}, "sites": [["Sc", "1a", 0, 0, 0], ["Pt", "2d", "1/3", "2/3", 0.2668], ["Zn", "1b", 0, 0, 0.5], ["Ga", "2d", "1/3", "2/3", 0.7284]], "relaxed_in": "r²SCAN", "starting_structure": "a calculated one from the Alexandria database"}, "ground_state": {"method": "r²SCAN", "program": "dft", "energy_above_hull_meV_per_atom": 75, "magnetic_order": "none"}, "notes_on_the_results": {"notes": ["The free electrons' plasma energy is 6.21 eV (6.4 across c and 5.7 along c). The plasmon is given for light polarised across c, where the crystal conducts best. That polarisation's ε₁ first rises through zero at 2.49 eV, but with an ε₂ of 9.7 that is too damped to count as a plasmon. The lowest zero that is sharp, or has little loss, is the plasmon at 14.90 eV. By axis, the lowest plasmons are: none under 8 eV (a zero at 2.49 eV is too damped) across c and 7.02 eV (a zero at 1.43 eV is too damped) along c.", "For light polarised across c, the ε₂ of the transitions between bands is already over 1 at 0.3 eV, the lowest energy that is looked at, so no onset is given. A clear window, in which it stays under 1 just above the plasmon, is looked for only where the plasmon lies under 5 eV.", "At 633 nm, depending on the polarisation, it reflects 53% across c and 57% along c, a contrast of 4 points.", "The absorption of a small sphere of it in water has no strong, clear peak between 0.5 and 5 eV, but rises to 63 μm² per μm³ by 5 eV. The sphere's plasmon needs ε₁ near −3.5 and a small ε₂.", "From 2.49 eV to 3.85 eV, ε₁ is negative for one polarisation and positive for another, and that is the widest of several such stretches. But to count as hyperbolic it has to be larger in size than ε₂ in both, and no such range is 0.05 eV wide. Within that stretch it comes nearest at 3.19 eV, where ε is 3.1 + 11i across c and −3.2 + 11i along c."]}, "run_times": {"this_property": ["r²SCAN single point with independent-particle optics (6 atoms, 800 k-points, 89 bands, k·p interpolation between the k-points): 77 s on 4 vCPUs (AMD EPYC)."]}}